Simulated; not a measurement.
{"title": "HCl splitting its H–Cl bond, from starts over ZnF₂ and O, on fluorinated wurtzite ZnO(10-10), with 11.9 F per nm²", "sort": "a cation's further halogenation", "process": "chemical etching, by neutral molecules or atoms in a vacuum, with no ions, light or solvent", "equation": "*ZnF₂ + HCl(g) → *ZnF₂–Cl + H (on 1 O), where Cl145 is shared with Zn132", "notation": "A star marks an atom that is bound to the rest of the solid, a dot a dangling bond, and (g) one molecule or atom in the gas. A cation is written with every halogen that touches it, shared ones included, and without its other anions, so that isn't its valence.", "surface": "fluorinated wurtzite ZnO(10-10), with 11.9 F per nm².", "molecules": ["HCl, hydrogen chloride"], "series": [{"series": "A molecule parts over two of the surface's atoms (the proton's relay: none; the surface: fluorinated wurtzite ZnO(10-10), with 11.9 F per nm²; the site: 1; the cation's halogens: F₂; the atoms to which its halves are drawn: Zn and O)", "what_changes": "the etchant", "here": "HCl"}, {"series": "A molecule parts over two of the surface's atoms (the etchant: HCl; the proton's relay: none; the cation's halogens: F₂; the atoms to which its halves are drawn: a cation and O)", "what_changes": "the surface and its site", "here": "fluorinated wurtzite ZnO(10-10), with 11.9 F per nm²; site 1, Zn and O"}], "method": {"slab": "The slab was cut from the bulk crystal, with 4 bilayers, of which the lowest 2 are held. Some of the top layer's O were each exchanged for two F, at places that were sought with the learned potential PET-MAD and ranked in r²SCAN+rVV10. That layer is an oxyfluoride, with about a quarter of the F below the surface. Its back has the same ending, which is held too. For this record DFT relaxed all but the 72 held atoms of the slab's 144 (Zn₆₄O₄₈F₃₂), in a periodic cell of 12.90 by 10.39 Å at 90° (1.34 nm²) that is 27.5 Å high. The cell's sides and the held atoms' places were set beforehand, with our DFT code, another plane-wave PAW code.", "dft": "Plane-wave PAW DFT in VASP 6.6.1, with a cutoff of 500 eV, the Γ point alone, Gaussian smearing of 0.01 eV and a dipole correction. Each gas is one molecule in a box, at the same cutoff. The PAW datasets are VASP's Cl_h, F_GW_new, H_GW, O_GW_new and Zn_GW, whose projectors are applied in real space on slabs. Structures were converged on r²SCAN+rVV10's own forces, to 0.03 eV/Å unless a doubt says otherwise, by our optimiser, in which a learned potential only chooses the next point. Each energy is then a single point from a fresh start, with its total moment held at a whole number. Where a closed shell on a slab had orbitals that polarise easily, or a narrow gap, a start with opposed moments was tried too, and a triplet if that won, if the gap was narrow or, in r²SCAN+rVV10, if one atom had filled and empty levels close together. A molecule with a small gap was tried at other total moments. Other methods began from r²SCAN+rVV10's moments, and on a slab kept an open shell's total. The lowest state is given, and that search can miss a lower one. The values in HSE06-D3(BJ), rev-vdW-DF2 and RPBE are such single points on r²SCAN+rVV10's structures, and not those methods' own minima or saddles. RPBE has no dispersion term, so can put a state that dispersion binds, as it does a large adsorbed molecule, far too high. Short launches in RPBE start each run, seed its spins, and print the charges of r²SCAN+rVV10's orbitals, which they then hold still. Their energies and forces, of which VASP can warn, aren't used. HSE06's exact exchange is on VASP's coarser grid (PRECFOCK = Fast), which by an estimate puts about 1% of such cases off by 0.02 to 0.05 eV, or over 10% of a small value.", "search": "Paths were searched with the potential PET-MAD (PET-MAD-S 1.6, learned from r²SCAN without spin), with D3(BJ) added. From 3 choices of reacting atoms it relaxed 105 poses with the bonds half made, tried to climb from 14 of them to saddles, and drove the bonds from 10 other starts, and found 6 paths, repeats included. The choices were of these sorts: over two bonded atoms; over two atoms that aren't bonded. One of the lowest paths was then tried in DFT. A lower path, or another reaction altogether, may exist. Any barrier between the gas and the path's start wasn't searched for in DFT. Beside those counts, a second search from 33 new starts, with another learned potential, offered DFT two further paths. DFT also relaxed an adsorbed form that an earlier search had met on this surface, for this step or another. That gave the adsorbed complex.", "zero_point_terms": "They are harmonic, from the vibrations of 11 atoms at and around the reacting bonds, with all the others held. DFT's are from central differences of 0.03 Å, which soften the turning of an X–H, so that a free H₂'s or HF's reads up to about 200i cm⁻¹. "}, "known_errors": ["This sort of step hasn't been checked against measurements. Where 17 saddles from the same search were set against experiments, mostly for small molecules on silicon and metals, r²SCAN+rVV10's energy from the gas was off by 0.38 eV on average (70% of their mean size), and too low in 16. These checks, and any counts of repeated searches, are from calculations in our DFT code, another code. The quickest 26 of 28 steps that were searched afresh in both codes had the same sort of outcome, though in one a search found only a part of the path. Their r²SCAN+rVV10 barriers and other energies differed by a mean 0.018 eV (under 2%), and by at most 0.05 eV but for two reaction energies (0.13 and 0.28 eV), whose searches probably found different products. The other 2 weren't compared.", "In a random 44 steps with a whole barrier, a harder search from another seed moved that by a mean 0.04 eV (3%), and lowered no highest saddle by over 0.05 eV, but in two it found only a barrier 0.3 or 0.5 eV (5 or 48%) higher. Of eight with a partial or stray path, it lowered one by 1.05 eV (75% of those barriers' mean). Of 11 with no barrier, it gave a saddle in one. ", "Energies are electronic ones, extrapolated to no smearing, with no zero-point, thermal or entropy terms and no spin–orbit coupling. They hold for this slab and coverage, and the slab's size wasn't varied for this case."], "doubts": ["Some of these results are doubtful; see the notes after them."], "reacting_bonds": {"mechanism_searched": "The molecule's Cl goes to Zn. Its H is drawn towards O, but may end elsewhere.", "site_and_mechanism": "over two atoms that aren't bonded", "bonds_to_form": ["Zn133–Cl145"], "bonds_to_break": ["Cl145–H146"], "pairs_that_the_search_drew_together": ["O127–H146"]}, "outcome": "No barrier was found along this path. DFT followed it downhill to the reacted state. It starts 0.17 eV below the reactants apart, with the gas's nearest atom 3.2 Å from one of the surface's. The gas can also stay whole, as the adsorbed complex, and the barrier from that is unknown.", "values": [{"quantity": "barrier from the path's start to its end", "definition": "No saddle was found, in r²SCAN+rVV10. The other methods didn't test that.", "eV": {"r²SCAN+rVV10": 0.0}}, {"quantity": "adsorption energy", "definition": "The energy of the adsorbed complex less that of the reactants apart. It's negative where the gas binds, before it reacts. Only places near the reacting sites were searched.", "eV": {"HSE06-D3(BJ)": -0.35, "rev-vdW-DF2": -0.31, "RPBE": 0.27}, "zero_point_term_to_add_eV": {"r²SCAN+rVV10": 0.06}}, {"quantity": "reaction energy", "definition": "The energy of the path's end less that of the reactants apart. It's negative where the step releases energy. The product is the minimum in which this path ends, and may not be the lowest.", "eV": {"r²SCAN+rVV10": -1.11, "HSE06-D3(BJ)": -1.05, "rev-vdW-DF2": -0.9, "RPBE": -0.47}, "agreement": "The slab's 3 methods with dispersion agree on the sign, and span 0.21 eV, or 19% of r²SCAN+rVV10's value. RPBE, without dispersion, has the same sign as r²SCAN+rVV10.", "zero_point_term_to_add_eV": {"r²SCAN+rVV10": 0.14}}], "states": {"about": "All of these are r²SCAN+rVV10's, unless a key names another method. An atom's number is its place in the cell, and a bonded neighbour is any atom within about 1.3 times the sum of the covalent radii, which at a saddle can be a mere contact. Energies count from the surface before the step, with any arriving gas far away. Stiff vibrations are the harmonic ones above 1300 cm⁻¹, of the atoms around the reacting bonds alone. A slab's gap and edges are those of the whole thin slab at its k-points, surface states and underside included, so they aren't the material's own. Where a molecule has no bound empty level, its LUMO is a state of its box. The dipole is the whole cell's, and is positive where its positive end is on top. Bader's charges are from VASP's smooth valence density, in basins that critic2 found, and in tests lay up to 0.23 e from those of our DFT code (about 6% of Si's, and 10% of H's). ", "in_order": [{"state": "the surface before the step", "is": "a minimum", "bonded_neighbours_Å": {"O127": "Zn111 1.84, Zn113 1.88, Zn136 1.91", "Zn133": "O125 1.91, O117 2.10, F144 1.94, F138 1.95"}, "bader_charges_e": {"O127": -1.21, "Zn133": 1.39}, "gap_eV": {"r²SCAN+rVV10": 1.75, "HSE06-D3(BJ)": 3.03}, "band_edges_from_the_vacuum_eV": {"r²SCAN+rVV10": {"highest_filled": -7.96, "lowest_empty": -6.21}, "HSE06-D3(BJ)": {"highest_filled": -8.91, "lowest_empty": -5.89}}, "dipole_e_Å": -0.07}, {"state": "the arriving gas", "is": "a molecule of HCl", "lengths_Å": {"Cl145–H146": 1.28}, "stiff_vibrations_per_cm": [2979], "bonded_neighbours_Å": {"Cl145": "H146 1.28", "H146": "Cl145 1.28"}, "bader_charges_e": {"Cl145": -0.3, "H146": 0.3}, "homo_lumo_gap_eV": {"r²SCAN+rVV10": 7.79, "HSE06-D3(BJ)": 8.3}}, {"state": "the adsorbed complex", "is": "a minimum off the path, the lowest that was found with the gas whole, which may lie at another site", "lengths_Å": {"Cl145–H146": 1.32, "H146–F143": 1.64, "Cl145–Zn132": 3.0}, "stiff_vibrations_per_cm": [2427], "bonded_neighbours_Å": {"Zn132": "F140 1.92, F144 1.94, F122 2.13, F108 2.27, O117 2.03", "F143": "Zn131 1.99, Zn136 2.01", "Cl145": "H146 1.32", "H146": "Cl145 1.32"}, "bader_charges_e": {"Zn132": 1.44, "F143": -0.75, "Cl145": -0.41, "H146": 0.42, "sum over the atoms from the gas": 0.01}, "gap_eV": {"r²SCAN+rVV10": 1.76, "HSE06-D3(BJ)": 3.04}, "dipole_e_Å": -0.03}, {"state": "the path's start", "is": "no minimum, but the point from which DFT's free relaxation began, as the potential's search placed it", "energy_eV": -0.17, "lengths_Å": {"Zn133–Cl145": 3.62, "Cl145–H146": 1.28, "O127–H146": 3.29}}, {"state": "the path's end", "is": "a minimum", "energy_eV": -1.11, "lengths_Å": {"Zn133–Cl145": 2.3, "Cl145–H146": 2.24, "O127–H146": 0.98}, "stiff_vibrations_per_cm": [3484], "bonded_neighbours_Å": {"O127": "H146 0.98, Zn111 1.93, Zn113 2.00, Zn136 2.30", "Zn133": "F138 1.97, F144 1.97, O125 1.98, Cl145 2.30", "Cl145": "Zn133 2.30, Zn132 2.72", "H146": "O127 0.98"}, "bader_charges_e": {"O127": -1.27, "Zn133": 1.36, "Cl145": -0.63, "H146": 0.66, "sum over the atoms from the gas": 0.03}, "gap_eV": {"r²SCAN+rVV10": 1.7, "HSE06-D3(BJ)": 2.97}, "dipole_e_Å": 0.02, "other_bonds_since_the_reactants": "F108–Zn135, O125–Zn136 and Zn132–Cl145 formed, and F108–Zn132, O117–Zn133 and O127–Zn136 parted"}]}, "structures": {"about": "Positions in Å of the reacting groups and the atoms that hold them, with the vacuum along +z. The minima and saddles are r²SCAN+rVV10's. The slab is periodic in its plane, so two bonded atoms may be printed a cell apart.", "the path's start": "Zn111 9.87 10.19 16.12; Zn113 12.83 10.42 16.23; O117 13.00 12.34 16.31; O125 11.35 14.87 17.10; O127 11.35 9.68 17.09; Zn132 14.57 12.83 17.48; Zn133 11.64 13.09 17.74; Zn136 11.62 7.88 17.67; F138 9.83 12.56 18.28; F144 13.23 13.09 18.84; Cl145 11.75 10.90 20.63; H146 10.72 10.24 20.27", "the path's end": "Zn111 9.83 10.18 16.10; Zn113 12.86 10.44 16.25; O117 13.30 12.26 16.17; O125 11.23 15.37 17.26; O127 11.33 9.44 17.06; Zn132 14.20 12.92 17.74; Zn133 11.36 13.73 18.35; Zn136 11.49 7.20 17.60; F138 9.45 13.28 18.49; F144 13.21 14.31 18.70; Cl145 12.14 11.66 18.98; H146 11.33 9.84 17.95"}, "notes_on_the_results": {"doubts": ["By the path's end, F108–Zn135 formed too. The search didn't ask for that, and the energies include it."]}, "run_times": ["search for the step's paths with the learned potential PET-MAD and D3(BJ) (146 atoms): 2,831 s on 16 vCPUs (AMD EPYC).", "starts for a second search with the learned potential PET-MAD and D3(BJ) (146 atoms): 207 s on 8 vCPUs (Intel Xeon).", "searches for saddles and their ends with a learned potential, and not DFT (146 atoms): 93 s on one shared H100.", "single points on a second search's paths with the learned potential PET-MAD and D3(BJ) (146 atoms): 168 s on 4 vCPUs (Intel Xeon).", "r²SCAN+rVV10 relaxation in VASP, with the learned potential PET-MAD choosing the steps, 8 runs (144 to 146 atoms): 562 to 8,362 s each on 32 vCPUs (AMD EPYC, Intel Xeon).", "r²SCAN+rVV10 single point in VASP, after a rough start in RPBE, 9 runs (144 to 146 atoms): 738 to 1,664 s each on 32 vCPUs (AMD EPYC, Intel Xeon).", "r²SCAN+rVV10 relaxation of a molecule in VASP, with the learned potential PET-MAD choosing the steps (2 atoms): 57 s on 8 vCPUs (AMD EPYC).", "r²SCAN+rVV10 single point of a molecule in VASP, after a rough start in RPBE (2 atoms): 91 s on 8 vCPUs (AMD EPYC).", "r²SCAN+rVV10 search for saddles and their ends in VASP, with the learned potential PET-MAD choosing the steps (146 atoms): 10,489 s on 32 vCPUs (AMD EPYC).", "search for the lowest product with the learned potential PET-MAD and D3(BJ) (146 atoms): 437 s on 16 vCPUs (AMD EPYC).", "rev-vdW-DF2 single point of a molecule in VASP, after a rough start in RPBE (2 atoms): 48 s on 8 vCPUs (AMD EPYC).", "RPBE single point of a molecule in VASP, after a rough start in RPBE (2 atoms): 26 s on 8 vCPUs (AMD EPYC).", "HSE06-D3(BJ) single point of a molecule in VASP, after a rough start in RPBE (2 atoms): 37 s on 8 vCPUs (AMD EPYC).", "rev-vdW-DF2 single point in VASP, after a rough start in RPBE, 3 runs (144 to 146 atoms): 629 to 965 s each on 16 vCPUs (Intel Xeon).", "RPBE single point in VASP, after a rough start in RPBE, 3 runs (144 to 146 atoms): 519 to 846 s each on 16 vCPUs (AMD EPYC, Intel Xeon).", "HSE06-D3(BJ) single point in VASP, after a rough start in RPBE, 3 runs (144 to 146 atoms): 1,658 to 1,865 s each on 32 vCPUs (AMD EPYC).", "r²SCAN+rVV10 force constants by finite differences in VASP, 3 runs (144 to 146 atoms): 11,414 to 18,449 s each on 32 vCPUs (AMD EPYC, Intel Xeon).", "r²SCAN+rVV10 force constants by finite differences in VASP (2 atoms): 359 s on 8 vCPUs (AMD EPYC)."]}